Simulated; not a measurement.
{"fragment": "Ta(HN(CH3)2)(N(CH3)2)2N", "formula": "TaC6H19N4", "face": "ε-TaN(10-11)", "about": "Part of a network of reactions for the thermal atomic layer deposition of TaN on itself. The slab was cut from the crystal at rev-vdW-DF2's lattice (a = 5.210, c = 2.913 Å), and is 9.2 Å thick, with its lowest 58% of atoms held and N outermost. In rev-vdW-DF2 it had the lowest surface energy of 12 endings with the film's own formula, of 4 low-index faces that aren't polar, each in its smallest cell. In rev-vdW-DF2's tests of this slab with Cl, CO and an adatom, a finer k-mesh than the energies' moved an energy of adsorption by up to 0.02 eV (0.7%), a wider cell (where the site was the same) by 0.006 eV (0.3%), and more held layers by 0.03 eV (1.1%), where the percentages are of those energies' mean size. Vibrations are taken on a rigid slab, so by the reduced mass the stretch of a bond to one of its N, other than H's, can be a quarter or more too low. The film is taken to be this form of the crystal, though it may grow in another, or be amorphous.", "method": "Plane-wave PAW DFT. rev-vdW-DF2 made the structures and vibrations, from starts that learned potentials proposed, and r²SCAN+rVV10, optB88-vdW and RPBE are single points on those structures. optB88-vdW is close kin to rev-vdW-DF2, so their agreement shows little, and RPBE has no dispersion, so it binds large fragments too weakly. A star marks what is adsorbed. Each fragment is alone in its cell on a clean face, where a film that grows is crowded and rough. Energies are electronic, with no zero-point energy unless they say so. The slab is Ta84N84, with its lowest 98 atoms held, in a cell of 1.96 nm² by 27.5 Å, with a dipole correction. Its k-mesh is 2×2 shifted for structures and 2×2 shifted for energies, which are extrapolated from a Gaussian smearing of 0.2 eV. Each energy had a search for lower electronic states. rev-vdW-DF2's also tested for a magnet, and the other methods have spin only where it found one. Free molecules and solids were relaxed in rev-vdW-DF2 too, in cells and meshes of their own, and each method has one cutoff for them and the slab. Atoms count as bonded within 1.22 times the sum of their covalent radii plus 0.1 Å, and hollows of different stacking aren't told apart. Wavenumbers are with the slab held still, so by the reduced mass the stretch of a bond to one of its atoms is too low, by up to about half where that atom is much the lighter.", "search": "The learned potential PET-MAD relaxed 112 starts, which were made by docking it at random sites. It then tried 96 changes to the lowest. Another learned potential relaxed 144 more starts. DFT relaxed 4 of the proposed structures.", "known_errors": ["Against 9 binding energies of H, O and small molecules on Ru, Rh and Ir, derived from measurements, the mean absolute error was 0.33 eV (29% of the mean size) in rev-vdW-DF2, 0.49 (43%) in r²SCAN+rVV10, 0.33 (29%) in optB88-vdW and 0.29 (25%) in RPBE. In rev-vdW-DF2, all of them were too strong. RPBE's error is mostly that of NH₃ and two alkanes, which it binds too weakly or not at all. In rev-vdW-DF2, 7 differences between them of over 0.2 eV (0.61 on average) were 25% off, and 100% had the right sign. So rev-vdW-DF2 missed our pass mark (0.2 eV and 25%, with differences under 50% off and 85% right in sign). Trends between faces are barely tested. No measured case had a halogen, a precursor or a large ligand, or was on Mo or a compound.", "In all 26 whole reactions that were checked against tabulated enthalpies (of metal halides, carbonyls and RuO₄), all four methods put the way from the gaseous precursor to the film too far uphill, by a mean 1.6 to 1.9 eV a molecule (47% to 57% of the mean size). Their spread doesn't show this error, and how it's shared among the steps is unknown.", "A random 75 early fragments were searched again, about three times as hard and from another seed. In rev-vdW-DF2 that found a state over 0.1 eV lower (3% of a mean formation energy) in 6 of them, by at most 0.8 eV. The larger ones among them had had about 50 to 65 starts on PET-MAD, where later ones have 112."], "first_starts_that_became_something_else_on_PET-MAD": {"Ta(HN(CH3)2)(N(CH3)2)N* + N(CH3)2*": 14, "Ta(N(CH3)2)2N* + HN(CH3)2*": 8, "Ta(N(CH3)2)3N* + H*": 1}, "formation_energy_eV": {"reaction": "Ta(solid) + 6 CH4(g) + 4 NH3(g) → Ta(HN(CH3)2)(N(CH3)2)2N* + 8.5 H2(g)", "rev-vdW-DF2": 0.37, "r²SCAN+rVV10": 0.7, "optB88-vdW": -0.13, "RPBE": 4.12, "range": "4.25 eV, 320% of their mean size (0.83 eV without RPBE)", "signs": "differ"}, "in_rev-vdW-DF2": {"bonded": "Ta to 1 N and 2 Ta; N to 1 Ta; N to 2 Ta", "bonds_to_the_slab_Å": {"Ta1–N(s)": [2.08], "Ta1–Ta(s)": [2.98, 3.09], "N16–Ta(s)": [2.21], "N30–Ta(s)": [2.04, 2.29]}, "own_bonds_Å": {"Ta1–N6": 2.23, "C2–N6": 1.48, "N6–C8": 1.48, "Ta1–N16": 2.21, "C12–N16": 1.48, "N16–C17": 1.48, "Ta1–N25": 2.04, "C21–N25": 1.45, "N25–C26": 1.46, "Ta1–N30": 1.87}, "bader_charge_e": -0.21, "bader_charges_e": {"Ta1": 2.28, "C2": 0.28, "N6": -1.05, "C8": 0.28, "C12": 0.31, "N16": -1.21, "C17": 0.27, "C21": 0.34, "N25": -1.14, "C26": 0.33, "N30": -1.47}, "work_function_eV": {"clean": 4.27, "with_it": 3.27}, "d_band_centre_of_the_bonded_atoms_when_clean_eV": 0.88, "largest_move_of_a_slab_atom_Å": 0.18, "wavenumbers_cm-1": "47 58 66 70 81 91 111 122 139 152 159 173 189 202 208 217 232 236 240 246 255 267 278 295 303 356 393 420 433 467 483 519 824 881 886 942 992 1016 1026 1039 1045 1060 1066 1094 1095 1114 1121 1124 1197 1200 1230 1239 1362 1380 1385 1389 1408 1409 1410 1415 1419 1425 1426 1429 1431 1436 1439 1446 1450 1453 1461 2850 2862 2882 2888 2904 2906 2926 2931 2937 2959 2973 2985 2985 3000 3006 3006 3031 3038 3043", "poses_and_their_eV_above_it_on_the_structures_mesh": [["Ta to 1 N and 2 Ta; N to 1 Ta; N to 2 Ta", 0.0], ["Ta to 1 N and 2 Ta; N to 1 Ta; N to 2 Ta", 0.07]], "structure_Å": "Ta1 0.00 0.00 1.66; C2 0.44 2.91 2.77; H3 -0.43 3.11 2.14; H4 0.10 2.63 3.77; H5 1.07 3.81 2.83; N6 1.22 1.78 2.19; H7 1.54 2.07 1.23; C8 2.45 1.51 2.98; H9 2.16 1.21 4.00; H10 3.08 2.41 3.04; H11 3.03 0.72 2.49; C12 -0.72 -3.00 2.19; H13 -0.56 -4.06 1.96; H14 -1.68 -2.70 1.73; H15 -0.81 -2.85 3.28; N16 0.39 -2.17 1.67; C17 1.61 -2.46 2.46; H18 1.43 -2.26 3.54; H19 1.90 -3.51 2.35; H20 2.46 -1.85 2.11; C21 -0.10 -0.28 4.81; H22 0.96 -0.52 4.66; H23 -0.16 0.60 5.48; H24 -0.56 -1.13 5.35; N25 -0.77 -0.03 3.55; C26 -2.18 0.28 3.79; H27 -2.72 0.46 2.85; H28 -2.28 1.18 4.43; H29 -2.68 -0.55 4.32; N30 -1.32 0.89 0.67; Ta(s) -0.06 0.72 -1.23; Ta(s) 0.85 -2.05 -0.49; N(s) 1.44 -0.10 0.17; Ta(s) -2.78 1.72 -0.49"}, "run_times": ["a search for a fragment's poses with the learned potential PET-MAD (198 atoms): 1,676 s on 16 vCPUs (AMD EPYC).", "relaxations with a learned potential, and not DFT (198 atoms): 50 s on one shared H100.", "rev-vdW-DF2 relaxation of a slab, 5 runs (168 to 198 atoms): 202 to 3,141 s each on 16 vCPUs (AMD EPYC, Intel Xeon).", "a run of the DFT code that needed more memory, 2 runs (168 to 198 atoms): 312 to 620 s each on 16 vCPUs (AMD EPYC, Intel Xeon).", "rev-vdW-DF2 single point on a slab, with a search for lower electronic states, 2 runs (168 to 198 atoms): 890 to 1,059 s each on 32 vCPUs (AMD EPYC, Intel Xeon).", "r²SCAN+rVV10 single point on a slab, with a search for lower electronic states, 2 runs (168 to 198 atoms): 725 to 1,000 s each on 16 vCPUs (Intel Xeon).", "optB88-vdW single point on a slab, with a search for lower electronic states, 2 runs (168 to 198 atoms): 240 to 496 s each on 16 vCPUs (AMD EPYC, Intel Xeon).", "RPBE single point on a slab, with a search for lower electronic states, 2 runs (168 to 198 atoms): 312 to 431 s each on 16 vCPUs (Intel Xeon).", "rev-vdW-DF2 single point on a slab, with a search for lower electronic states (168 atoms): 192 s on 16 vCPUs (AMD EPYC).", "rev-vdW-DF2 force constants of an adsorbate by finite differences in the DFT code, 5 runs (198 atoms): 3,275 to 8,407 s each on 16 vCPUs (AMD EPYC, Intel Xeon)."]}